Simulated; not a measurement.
{"formula": "Cs2InCrCl6", "space_group": "Fm-3m", "property": "refractive index and optical absorption", "method": {"name": "r²SCAN+U+rVV10 by independent particles, moved to HSE06's gap, without excitons, local fields, phonons or spin–orbit coupling", "program": "dft", "known_error": "We have no test on magnets, and in our tests on 54 other crystals with direct gaps over 1.2 eV, it missed the refractive index measured below the gap by 3% on average."}, "notes": ["In a magnet one shift for all transitions is crude, and those within an ion's own shell, which colour many such crystals, are missing. Its magnetic order, with its orbitals, has less symmetry than the given structure, and so adds to any difference between polarisations. Domains, or warmth, would average that part out.", "Spin–orbit coupling, which is left out, may change the gap and this spectrum.", "The onsets share the error of HSE06's gap. In our tests on 44 magnetic insulators of 3d metals, HSE06 missed the measured gap, mostly an edge of absorption, by 0.7 eV on average, and was usually too wide.", "The remaining notes are on the crystal's structure and ground state.", "In our tests on five chlorides and bromides, the gap in r²SCAN with a U was up to 1.5 eV too narrow.", "r²SCAN+U+rVV10 can choose the wrong magnetic order, or give one to a crystal that really has none."], "caution": "Some of these results are doubtful; see the notes after them.", "values": {"refractive_index_at_long_wavelengths": 2.31, "electronic_permittivity": 5.33, "refractive_index_at_589_nm": 2.64, "abbe_number": null, "onset_of_direct_absorption_at_1_per_μm_eV": 1.69, "onset_above_band_gap_eV": 0.0, "onset_of_direct_absorption_at_10_per_μm_eV": 1.79, "direct_absorption_at_589_nm_per_μm": 38, "efficiency_of_an_ideal_solar_cell_0.5_μm_thick_by_direct_absorption_percent": 27.8}, "structure": {"cell": {"a": 10.524}, "sites": [["Cs", "8c", 0.25, 0.25, 0.25], ["In", "4a", 0, 0, 0], ["Cr", "4b", 0.5, 0.5, 0.5], ["Cl", "24e", 0.2738, 0, 0]], "relaxed_in": "r²SCAN+U+rVV10 (U = 1 eV on Cr)", "starting_structure": "a calculated one from the Alexandria database"}, "ground_state": {"method": "r²SCAN+U+rVV10", "program": "dft", "energy_above_hull_meV_per_atom": 28, "magnetic_order": "antiferromagnetic"}, "notes_on_the_results": {"notes": ["Every transition is moved up by 0.61 eV, which makes the least direct gap 1.69 eV, as in HSE06. That is also its band gap.", "The transition across r²SCAN+U+rVV10's least direct gap is allowed: its Kane energy 2|p|²/m is 3.09 eV, as a mean over polarisations. That is summed over the 2 transitions within about 0.03 eV of the lowest.", "Some polarisation reaches 1 per μm at 1.69 eV, and at 1.94 eV all of them do, a spread of 0.25 eV.", "Up to 9 eV, the mean ε₂, smoothed by 0.1 eV, has peaks of 8.5 at 2.1 eV, 2.3 at 4.2 eV, 3.6 at 6.2 eV and 2.5 at 7.6 eV.", "Light of 589 nm lies above the direct gap, so the index there is the real part of a complex one, which we haven't tested and which can change fast with the wavelength. The mean index doesn't rise from 656 nm to 486, where it is 3.32 and 1.77, so it has no Abbe number.", "Sunlight (AM1.5G) offers 22.8 mA/cm² above the band gap of 1.69 eV, of which a film 500 nm thick on a mirror, with no reflection at its front, absorbs 21.8. With only the radiative loss of a perfect absorber with that gap, a film's efficiency would be 27.8%.", "The order of its spins splits polarisations that the given structure makes alike, so the spread of the onsets is unsure, and the birefringence may owe something to that order."]}, "run_times": {"this_property": ["HSE06 single point with band energies (20 atoms, 16 k-points, bands at 2 k-points, spin-polarised): 59 s on 16 vCPUs (Intel Xeon).", "r²SCAN+U+rVV10 single point with independent-particle optics (20 atoms, 64 k-points, 200 bands, k·p interpolation between the k-points, spin-polarised): 85 s on 16 vCPUs (Intel Xeon).", "r²SCAN+U+rVV10 single point with independent-particle optics (20 atoms, 64 k-points, 1 k-point for the optics, 42 empty bands, spin-polarised): 43 s on 16 vCPUs (Intel Xeon).", "Together these used 50 vCPU-minutes."]}}